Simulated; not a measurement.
{"formula": "MgAu3Zn", "space_group": "P2_1/m", "property": "Mössbauer parameters", "of": {"nucleus": "197Au"}, "method": {"name": "r²SCAN", "program": "dft", "known_error": "Those of linear gold(I) were 11 to 38% too small, and those of square-planar gold(III) up to 1.9 mm/s off, most of all where the measured one is near zero."}, "notes": ["Spin–orbit coupling is left out, which can move the gradients at and beside Au. In our tests it moved some heavy elements' by next to nothing, and Bi's in Bi₂Se₃ by over half.", "The line was fitted to shifts from −1.47 to +2.45 mm/s, so one outside that range may be further off."], "values": {"sites": {"Au1": {"isomer_shift_mm_per_s": null, "quadrupole_splitting_mm_per_s": -1.12, "Vzz_1e21_V_per_m2": -9.84, "asymmetry": 0.66, "Vzz_axis": "along its bonds to Au and Zn"}, "Au2": {"isomer_shift_mm_per_s": null, "quadrupole_splitting_mm_per_s": -2.0, "Vzz_1e21_V_per_m2": -18.9, "asymmetry": 0.05, "Vzz_axis": "towards a neighbouring Au"}, "Au3": {"isomer_shift_mm_per_s": null, "quadrupole_splitting_mm_per_s": -1.08, "Vzz_1e21_V_per_m2": -9.93, "asymmetry": 0.41, "Vzz_axis": "along its bonds to Au and Mg"}}}, "structure": {"cell": {"a": 4.828, "b": 4.727, "c": 7.706, "beta": 108.25}, "sites": [["Mg", "2e", 0.1989, 0.25, 0.2986], ["Au", "2e", 0.6045, 0.25, 0.1109], ["Au", "2e", 0.7913, 0.25, 0.4985], ["Au", "2e", 0.9927, 0.25, 0.8869], ["Zn", "2e", 0.4048, 0.25, 0.7133]], "relaxed_in": "r²SCAN", "starting_structure": "a calculated one from the Alexandria database"}, "ground_state": {"method": "r²SCAN", "program": "dft", "energy_above_hull_meV_per_atom": 12, "magnetic_order": "none"}, "notes_on_the_results": {"notes": ["The parameters are for atoms at rest. Velocities are for the γ ray of 77.3 keV. The splitting has the sign of eQVzz, for the ground level's tabulated quadrupole moment Q of +547 mb (Stone, IAEA, INDC(NDS)-0833, 2021). A site's number counts its element's sites in the structure's order.", "At Au1 the isomer shift comes out as +1.51 mm/s.", "At Au2 the isomer shift comes out as +3.02 mm/s.", "At Au3 the isomer shift comes out as +1.81 mm/s.", "By Löwdin's projections in the DFT code, Au1's d orbitals hold 9.80 electrons, and dxy + dx²−y² − (dxz + dyz)/2 − dz² is +0.01, with z along the axis of Vzz; Au2's d orbitals hold 9.80 electrons, and dxy + dx²−y² − (dxz + dyz)/2 − dz² is +0.02, with z along the axis of Vzz; Au3's d orbitals hold 9.80 electrons, and dxy + dx²−y² − (dxz + dyz)/2 − dz² is +0.01, with z along the axis of Vzz. These counts move charge from anions to cations, so they compare only between sites with like neighbours, and to about 0.03 electron. A positive imbalance makes Vzz more positive, but uneven p orbitals, which aren't counted, often outweigh it.", "The isomer shift is against a source in Pt, from the density at the nucleus by a straight line that is fitted to the measured shifts of 12 sites. It misses those by nearly a fifth of their range, so the shift isn't given as a value.", "The remaining notes are on the crystal's structure and ground state.", "The crystal's relaxation began in space group P-1 with 10 atoms in the primitive cell, and ended within 0.03 Å of the higher symmetry of space group P2_1/m."]}, "run_times": {"this_property": ["r²SCAN single point with electric field gradients (10 atoms, 2,304 k-points): 2.4 min on 16 vCPUs (Intel Xeon).", "r²SCAN single point with electric field gradients on a coarser k-mesh as a check (10 atoms, 1,078 k-points): 2.5 min on 16 vCPUs (Intel Xeon).", "r²SCAN single point (10 atoms, 560 k-points): 29 s on 16 vCPUs (AMD EPYC).", "Together these used 86 vCPU-minutes."]}}